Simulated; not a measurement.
{"formula": "Sr2IO5", "space_group": "C2", "property": "relaxed structure and formation energy", "method": {"name": "r²SCAN", "program": "dft", "known_error": "On oxides and halides in our tests, it missed measured formation enthalpies by 0.07 eV per atom and volumes by 1% on average. Its competing phases and elements may have used any of our builds. Put on one zero, their energies agreed within 0.13 meV per atom in nine of ten, but about one magnetic run in fifty ended in another state."}, "notes": ["A learned potential took the relaxation's first steps, and DFT finished it. No distortion of lower symmetry was looked for, except any that an order of spins or orbitals brings, so the crystal may be unstable against one.", "The values with spin–orbit coupling rest on a further run, with no atom moved and the spins started along c. All the others leave it out.", "The hull is built from a list of measured and predicted phases of these elements, in the same method. Most of those were relaxed by a learned potential and then loosely by DFT, which in a few left the potential's cell as it was.", "A label such as O1 counts that element's sites, in the structure's order.", "The formation energy is relative to fcc Sr (ferromagnetic in r²SCAN, unlike the real metal; the moments lower that metal by about 8 meV per Sr atom), solid I₂ and O₂ molecules.", "Our list of phases has no other structure of this formula, so none was compared.", "Its gap is called direct or indirect in the zone of the magnetic cell, which is twice as large as the crystal's primitive cell and folds its bands.", "r²SCAN can choose the wrong magnetic order, or give one to a crystal that really has none."], "caution": "Some of these results are doubtful; see the notes after them.", "structure": {"cell": {"a": 10.75, "b": 4.836, "c": 6.8, "beta": 123.85}, "sites": [["Sr", "4c", 0.2111, 0, 0.7444], ["I", "2a", 0, 0.0169, 0], ["O", "2a", 0, 0.3963, 0], ["O", "4c", 0.0435, 0.9923, 0.3158], ["O", "4c", 0.2138, 0.0004, 0.1258]], "relaxed_in": "r²SCAN", "before_relaxation": {"source": "a calculated one from the Alexandria database", "space_group": "C2", "cell": {"a": 10.947, "b": 4.872, "c": 6.854, "beta": 124.08}, "sites": [["Sr", "4c", 0.2098, 0, 0.7453], ["I", "2a", 0, 0.0211, 0], ["O", "2a", 0, 0.4023, 0], ["O", "4c", 0.0419, 0.9923, 0.3165], ["O", "4c", 0.2136, 0.0003, 0.1289]]}}, "values": {"formation_energy_eV_per_atom": -1.808, "energy_above_hull_meV_per_atom": 183, "cohesive_energy_eV_per_atom": 4.19, "band_gap_eV": 0.87, "gap_is_direct": false, "least_direct_gap_eV": 1.09, "density_g_per_cm3": 4.32, "volume_Å3_per_atom": 18.35, "magnetic_order": "antiferromagnetic", "kind_of_order_is_decided_in_this_method": true, "net_moment_μB_per_formula_unit": 0.0, "formation_energy_with_spin_orbit_eV_per_atom": -1.798, "band_gap_with_spin_orbit_eV": 0.85, "dimensions_of_bonding": 3, "is_polar": true, "nearest_neighbours_Å": {"I–O": 1.83, "Sr–O": 2.43}, "neighbours": {"Sr": "6 O at 2.43 to 2.63 Å", "I": "5 O (1 at 1.83, 2 at 1.93 and 2 at 1.96 Å) [IO₅ square pyramid]", "O1": "1 I at 1.83 Å and 2 Sr at 2.63 Å", "O2": "1 I at 1.93 Å and 2 Sr at 2.43 and 2.53 Å", "O3": "1 I at 1.96 Å and 3 Sr (1 at 2.54, 1 at 2.55 and 1 at 2.58 Å)"}, "shortest_distances_of_other_pairs_Å": {"Sr–Sr": 3.85}, "lowest_mixture_of_other_formulas": [{"formula": "Sr5I2O12", "space_group": "Pnma", "share_of_atoms": 0.924, "formation_energy_eV_per_atom": -2.079, "structure_is_by_analogy": true}, {"formula": "Sr(IO3)2", "space_group": "P-1", "share_of_atoms": 0.062, "formation_energy_eV_per_atom": -1.135}, {"formula": "I2", "share_of_atoms": 0.014}], "energy_above_that_mixture_meV_per_atom": 183}, "notes_on_the_results": {"notes": ["Through its 6 O, Sr shares edges with 3 Sr and 2 I, and corners with 3 Sr (Sr–O–Sr 143 to 158°) and 2 I. Through its 5 O, I shares edges with 4 Sr, and corners with 4 Sr.", "The relaxed crystal is itself among the listed phases, one from Alexandria.", "Where a spin is spread over several atoms, as here, the gap in r²SCAN was typically about half of HSE06's in our tests."]}, "run_times": {"relaxation_and_ground_state": ["The learned potential PET-MAD, first guess at the structure, which DFT may not use (8 atoms): 10 s on 4 vCPUs (Intel Xeon).", "r²SCAN single point, 8 runs (8 atoms): from 7 s (144 k-points, light settings) to 44 s (288 k-points, spin-polarised) on 4 vCPUs, summing to 2.6 min.", "r²SCAN single point, 17 runs (spin-polarised): from 7 s (16 atoms, 72 k-points, light settings) to 23 s (16 atoms, 144 k-points) on 16 vCPUs (Intel Xeon), summing to 3.1 min.", "r²SCAN relaxation (8 atoms, 144 k-points, spin-polarised, 5 steps): 43 s on 4 vCPUs (Intel Xeon 6975P-C).", "r²SCAN single point with band energies (16 atoms, 144 k-points, bands at 158 k-points, spin-polarised): 4 s on one H100 GPU.", "r²SCAN single point with band energies, 2 runs (16 atoms, spin-polarised): 34 s (50 k-points, bands at 11 k-points) and 93 s (144 k-points, bands at 41 k-points) on 4 vCPUs (Intel Xeon).", "r²SCAN+SOC single point with band energies (16 atoms, 50 k-points, bands at 11 k-points): 27 s on 16 vCPUs (Intel Xeon).", "Together these used 79 vCPU-minutes and 4 s of an H100."]}}